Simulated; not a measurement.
{"material": "amorphous SiO₂/largely crystalline HfO₂ with an oxide layer of 50% Al and 50% Tm", "family": "dipole layers between amorphous silica and largely crystalline hafnia", "design": {"dopant": "Tm", "codopant": "Al", "share": 50}, "added_cations_1e14_per_cm2": {"Al": 3.63, "Tm": 3.63}, "method": "Learned potentials made this structure. NEP89 quenched the two films, and PET-MAD relaxed them, and then, with every mass set to 25 u, melted the middle of the stack at 5000 K, held it at 3200 K for 4.5 ps, cooled it to 1400 K in 9 ps and then to 100 K, and relaxed it. r²SCAN in our DFT code at 500 eV (PAW, Γ point, dipole correction) then relaxed it for up to 12 steps, towards 0.12 eV/Å. Atoms tagged 0 stayed where the potentials put them, and those tagged 2 moved as one body. The undoped stacks' and crystalline oxides' values were calculated beforehand in our DFT code, with the same PAW files. A threshold shift is the vacuum step of a blank, which is the same stack with a layer of HfO₂, less this stack's. The learned potential is poor for open 4f shells, so it melted Lu in place of Tm, and only the DFT relaxation tells the two apart. There Tm is trivalent, with its 4f electrons held in the core, so their levels are left out of the gap.", "check_against_measurements": "This method missed its check: for six elements, differences between mean shifts were 0.32 V off, where 0.25 was allowed and predicting no change gives 0.44. That supports a large change's direction, and not its size. The other quantities are unchecked. Measured with Al alone, in other stacks: +40 mV for each 10¹⁴/cm² (Suarez-Segovia et al., IEEE Electron Device Letters), and +0.12 V for 0.56 nm of its oxide (Zheng et al., IEEE Transactions on Electron Devices, 2022). No measured shift was compared for Tm.", "limits": "There is no silicon channel, gate metal or fixed charge, and the layer was put at the interface by hand. The potentials have no explicit long-range electrostatics. PET-MAD's energies favour large dipoles more than r²SCAN's do, so it probably exaggerates differences between layers. The slab's free faces can set its gap. The melt's height is fixed by an assumed volume for each oxide, which the added thickness mostly repeats.", "note": "This is one small glass. Its step scatters from glass to glass by 0.6 to 1.2 V, depending on the layer, so only the mean of many is a prediction. A state's shares are as our DFT code divides it among the atoms, and another division would give other shares.", "caution": "Some of these results are doubtful; see the notes after them.", "zero_of_the_shifts": "The blank only adds HfO₂ to HfO₂, which should shift nothing, yet its vacuum step lies 0.26 ± 0.05 V from that of the stack with no layer, for an unknown cause. So the zero of these shifts is unsure by about that much, and those from the blank were mostly more negative than the measured ones. This layer's mean shift is negative from the blank and positive from the stack with no layer, so the calculation doesn't show which way it moves a threshold.", "threshold_shift_of_all_cells_V": {"mean": -0.088, "standard_error": 0.086, "cells": 127, "mean_from_the_stack_with_no_layer": 0.173}, "r2SCAN": {"vacuum_step_hafnia_less_silica_eV": -1.778, "slab_gap_eV": 3.514, "highest_filled_state_shares": {"O": 0.95, "Si": 0.01, "Hf": 0.01, "Al": 0.01, "Tm": 0.02}, "lowest_empty_state_shares": {"O": 0.4, "Si": 0.0, "Hf": 0.6, "Al": 0.0, "Tm": 0.0}, "threshold_shift_V": 0.193, "largest_force_left_eV_per_angstrom": 0.106, "dopants": {"Al": {"effective_coordination_number": 4.2, "oxygen_bond_angstrom": 1.806, "share_of_its_oxygens_on_Si": 0.27, "share_of_its_oxygens_on_Hf": 0.73}, "Tm": {"effective_coordination_number": 5.13, "oxygen_bond_angstrom": 2.205, "share_of_its_oxygens_on_Si": 0.21, "share_of_its_oxygens_on_Hf": 0.68}}, "Si_O_Si_bridges": 42, "oxygens_on_one_Si": 12, "O_O_bonds": 0}, "structure_from_the_learned_potentials": {"cell_angstrom": [10.5, 10.5, 29.0], "elements": "O O Si O O O O Si O O O Si O O O Si O Si Si O O O O O O O Si O Si Si O O O Si O O Si O Si O Si O O O O Si O O Si O Si O O O O Si O O Si O O Si Si O O Si Si O Si Si O O O Hf O Hf O Hf Hf Hf Hf Hf O O O O O Hf O O O O O O O Hf O Hf O Hf O Hf O O Hf O Hf O Hf O O O Hf O O O O Hf O O O O O Hf O Hf Hf O O O Hf O Hf O O O O Hf O Hf O O O O Al O O O O O Al O Tm O Tm O O O O O Tm Tm Al Al", "tags": "01110110011110011111010011011001010100000110011000001100011110110000110111122212122222121112121122212221112212111122212212121121121111112222212111111111111111111111", "positions_angstrom": [[8.967, 6.445, 8.432], [9.017, 5.299, 17.3], [1.39, 3.29, 12.064], [4.888, 6.758, 10.082], [9.405, 0.626, 8.318], [7.906, 8.6, 12.717], [9.221, 4.811, 10.501], [9.169, 3.607, 6.563], [5.308, 5.463, 5.604], [5.674, 5.554, 16.992], [3.993, 7.024, 15.132], [7.681, 7.132, 12.077], [3.876, 7.786, 12.517], [7.286, 8.563, 8.195], [1.901, 3.538, 7.845], [4.038, 8.272, 14.074], [8.921, 0.945, 10.846], [2.048, 4.342, 9.215], [9.764, 0.042, 9.76], [2.847, 9.413, 9.943], [4.008, 9.13, 7.684], [3.632, 4.68, 9.336], [6.119, 5.39, 8.037], [0.86, 5.498, 9.105], [10.102, 1.939, 15.448], [10.02, 6.789, 19.538], [3.455, 10.267, 8.68], [8.685, 3.227, 12.42], [2.037, 10.274, 11.081], [6.698, 5.622, 6.485], [3.082, 10.198, 5.522], [0.777, 0.29, 10.204], [2.336, 0.606, 7.856], [9.334, 1.744, 12.207], [7.866, 4.524, 6.138], [0.445, 4.558, 12.52], [9.377, 0.523, 6.691], [7.292, 7.122, 6.129], [1.704, 3.716, 6.242], [3.676, 7.601, 5.389], [1.979, 0.696, 6.261], [1.517, 9.732, 12.491], [6.183, 6.64, 12.429], [3.804, 6.419, 7.569], [4.608, 0.813, 9.203], [4.34, 3.653, 12.528], [3.159, 0.9, 11.435], [8.884, 2.026, 6.238], [8.414, 7.812, 9.106], [9.402, 3.874, 8.148], [4.685, 5.792, 8.76], [0.396, 0.261, 6.113], [0.455, 1.966, 12.374], [4.081, 5.184, 12.023], [2.661, 4.949, 5.679], [9.754, 5.168, 9.053], [0.123, 4.007, 5.88], [1.658, 3.404, 10.474], [9.074, 6.733, 16.46], [5.338, 3.552, 13.752], [7.751, 7.268, 10.48], [7.172, 8.71, 6.561], [9.376, 4.674, 12.087], [4.872, 2.748, 11.243], [8.358, 9.813, 6.192], [4.127, 9.036, 6.068], [3.829, 6.07, 5.986], [2.122, 2.226, 5.685], [4.73, 6.607, 11.707], [4.681, 1.17, 10.891], [5.762, 9.239, 5.896], [9.483, 8.934, 9.628], [9.339, 2.987, 18.521], [6.893, 10.105, 13.359], [2.6, 2.275, 17.271], [3.818, 9.339, 22.076], [0.317, 5.458, 23.556], [2.066, 1.503, 23.18], [3.48, 0.63, 16.436], [7.314, 4.095, 22.086], [5.44, 8.791, 19.17], [2.067, 6.755, 23.184], [9.057, 5.506, 21.605], [7.319, 7.903, 23.611], [9.054, 0.255, 21.593], [0.316, 7.901, 23.607], [0.829, 1.697, 19.418], [0.316, 4.092, 22.082], [7.438, 6.357, 19.243], [5.585, 8.804, 14.305], [7.643, 10.374, 15.344], [5.569, 8.225, 21.796], [1.796, 7.499, 17.738], [2.065, 5.504, 21.601], [9.115, 0.294, 17.522], [9.369, 0.992, 19.344], [7.314, 2.65, 23.609], [7.316, 9.341, 22.077], [9.063, 2.979, 21.793], [9.355, 3.328, 16.585], [9.066, 8.225, 21.792], [0.315, 9.34, 22.078], [7.311, 0.208, 23.551], [0.223, 9.691, 19.784], [5.94, 7.215, 15.953], [7.33, 1.291, 19.175], [9.062, 1.504, 23.179], [5.565, 2.978, 21.795], [5.454, 2.047, 19.626], [5.568, 5.507, 21.603], [7.386, 9.001, 19.888], [3.996, 4.11, 20.019], [2.23, 3.247, 19.155], [7.804, 6.77, 15.463], [3.818, 0.205, 23.55], [2.068, 2.976, 21.79], [0.317, 2.648, 23.602], [9.028, 4.914, 19.426], [5.564, 0.256, 21.591], [3.817, 7.9, 23.607], [7.185, 4.008, 20.003], [2.067, 8.226, 21.792], [0.5, 4.353, 19.991], [5.568, 6.754, 23.189], [5.417, 3.238, 18.116], [5.641, 5.247, 19.09], [5.564, 1.501, 23.18], [5.93, 8.651, 17.239], [5.255, 1.297, 15.847], [0.308, 0.208, 23.549], [6.925, 0.831, 17.049], [8.733, 0.761, 13.357], [2.104, 0.087, 19.502], [8.894, 7.999, 17.526], [2.287, 4.973, 18.174], [4.663, 6.978, 19.215], [7.313, 5.458, 23.567], [9.065, 6.756, 23.189], [3.813, 2.648, 23.609], [3.816, 4.092, 22.083], [2.063, 0.253, 21.597], [7.462, 2.647, 16.34], [3.816, 5.458, 23.558], [3.692, 9.369, 20.011], [1.956, 2.978, 15.683], [3.253, 4.165, 15.563], [3.096, 9.45, 14.716], [0.226, 9.847, 15.085], [5.76, 0.326, 11.837], [0.038, 6.986, 15.845], [8.535, 7.757, 19.275], [8.692, 6.003, 12.693], [5.283, 3.594, 15.858], [5.185, 0.361, 18.258], [0.381, 8.889, 17.075], [2.196, 10.09, 17.566], [0.673, 4.151, 15.99], [3.453, 1.637, 19.743], [2.274, 1.332, 14.927], [2.762, 3.227, 12.886], [2.044, 5.899, 16.263], [1.654, 6.47, 19.535], [9.339, 0.442, 15.086], [1.636, 10.32, 14.12]]}, "structure_after_r2SCAN": {"cell_angstrom": [10.5, 10.5, 29.0], "elements": "O O Si O O O O Si O O O Si O O O Si O Si Si O O O O O O O Si O Si Si O O O Si O O Si O Si O Si O O O O Si O O Si O Si O O O O Si O O Si O O Si Si O O Si Si O Si Si O O O Hf O Hf O Hf Hf Hf Hf Hf O O O O O Hf O O O O O O O Hf O Hf O Hf O Hf O O Hf O Hf O Hf O O O Hf O O O O Hf O O O O O Hf O Hf Hf O O O Hf O Hf O O O O Hf O Hf O O O O Al O O O O O Al O Tm O Tm O O O O O Tm Tm Al Al", "tags": "01110110011110011111010011011001010100000110011000001100011110110000110111122212122222121112121122212221112212111122212212121121121111112222212111111111111111111111", "positions_angstrom": [[8.967, 6.445, 8.432], [8.789, 5.109, 17.079], [1.315, 3.234, 12.004], [4.887, 6.785, 10.036], [9.405, 0.626, 8.318], [7.841, 8.532, 12.703], [9.186, 4.772, 10.478], [9.169, 3.607, 6.563], [5.308, 5.463, 5.604], [5.439, 5.307, 16.774], [3.806, 6.846, 14.882], [7.616, 7.072, 12.05], [3.771, 7.782, 12.357], [7.286, 8.563, 8.195], [1.901, 3.538, 7.845], [3.895, 8.179, 13.932], [8.882, 0.878, 10.865], [2.038, 4.337, 9.212], [9.749, 0.032, 9.756], [2.82, 9.383, 9.898], [4.008, 9.13, 7.684], [3.62, 4.685, 9.328], [6.119, 5.39, 8.037], [0.86, 5.498, 9.105], [10.153, 1.756, 15.433], [9.81, 6.527, 19.286], [3.455, 10.267, 8.68], [8.619, 3.18, 12.418], [1.995, 10.228, 11.023], [6.698, 5.622, 6.485], [3.082, 10.198, 5.522], [0.766, 0.317, 10.153], [2.336, 0.606, 7.856], [9.257, 1.682, 12.236], [7.866, 4.524, 6.138], [0.386, 4.505, 12.479], [9.377, 0.523, 6.691], [7.292, 7.122, 6.129], [1.704, 3.716, 6.242], [3.676, 7.601, 5.389], [1.979, 0.696, 6.261], [1.404, 9.591, 12.359], [6.102, 6.59, 12.388], [3.804, 6.419, 7.569], [4.608, 0.813, 9.203], [4.243, 3.661, 12.405], [3.122, 0.831, 11.432], [8.884, 2.026, 6.238], [8.414, 7.812, 9.106], [9.402, 3.874, 8.148], [4.685, 5.792, 8.76], [0.396, 0.261, 6.113], [0.382, 1.918, 12.359], [3.959, 5.192, 11.923], [2.661, 4.949, 5.679], [9.754, 5.168, 9.053], [0.123, 4.007, 5.88], [1.598, 3.36, 10.422], [8.863, 6.538, 16.234], [5.281, 3.623, 13.599], [7.722, 7.247, 10.46], [7.172, 8.71, 6.561], [9.315, 4.62, 12.059], [4.794, 2.74, 11.156], [8.358, 9.813, 6.192], [4.127, 9.036, 6.068], [3.829, 6.07, 5.986], [2.122, 2.226, 5.685], [4.661, 6.595, 11.634], [4.633, 1.15, 10.873], [5.762, 9.239, 5.896], [9.485, 8.922, 9.63], [9.116, 2.753, 18.225], [6.805, 10.025, 13.308], [2.264, 2.025, 17.087], [3.587, 9.023, 21.815], [0.085, 5.142, 23.295], [1.834, 1.187, 22.919], [3.263, 0.429, 16.224], [7.082, 3.779, 21.825], [5.198, 8.488, 18.932], [1.835, 6.439, 22.923], [8.825, 5.189, 21.344], [7.087, 7.587, 23.35], [8.823, -0.062, 21.332], [0.085, 7.585, 23.346], [0.586, 1.431, 19.234], [0.084, 3.776, 21.821], [7.209, 6.083, 19.032], [5.434, 8.698, 14.192], [7.487, 10.177, 15.259], [5.338, 7.909, 21.535], [1.666, 7.256, 17.512], [1.834, 5.188, 21.34], [9.015, 0.098, 17.207], [9.173, 0.735, 19.062], [7.082, 2.334, 23.348], [7.084, 9.025, 21.816], [8.831, 2.663, 21.532], [9.138, 3.192, 16.312], [8.834, 7.909, 21.532], [0.084, 9.024, 21.817], [7.079, -0.108, 23.29], [-0.003, 9.397, 19.453], [5.744, 6.945, 15.693], [7.132, 1.008, 18.907], [8.83, 1.188, 22.918], [5.333, 2.662, 21.534], [5.223, 1.753, 19.399], [5.336, 5.191, 21.342], [7.144, 8.713, 19.644], [3.799, 3.804, 19.748], [1.978, 2.984, 18.915], [7.612, 6.539, 15.219], [3.586, -0.111, 23.288], [1.836, 2.659, 21.529], [0.085, 2.332, 23.341], [8.815, 4.647, 19.182], [5.332, -0.061, 21.33], [3.585, 7.584, 23.346], [6.965, 3.709, 19.754], [1.835, 7.909, 21.531], [0.251, 4.059, 19.757], [5.336, 6.438, 22.928], [5.26, 2.897, 17.856], [5.427, 4.971, 18.855], [5.332, 1.185, 22.918], [5.697, 8.287, 17.042], [5.041, 1.104, 15.602], [0.076, -0.108, 23.288], [6.672, 0.695, 16.822], [8.637, 0.724, 13.398], [1.889, -0.171, 19.249], [8.653, 7.781, 17.308], [2.03, 4.714, 17.956], [4.417, 6.671, 19.033], [7.081, 5.142, 23.306], [8.833, 6.439, 22.928], [3.581, 2.331, 23.348], [3.585, 3.776, 21.822], [1.832, -0.064, 21.336], [7.306, 2.428, 16.007], [3.584, 5.141, 23.297], [3.439, 9.065, 19.757], [1.576, 2.71, 15.494], [2.98, 3.847, 15.408], [2.926, 9.302, 14.611], [0.063, 9.645, 14.96], [5.712, 0.317, 11.809], [-0.165, 6.798, 15.655], [8.309, 7.482, 19.036], [8.615, 5.937, 12.663], [5.034, 3.389, 15.649], [4.951, 0.086, 18.004], [0.204, 8.629, 16.915], [2.018, 9.842, 17.33], [0.415, 4.056, 15.695], [3.229, 1.357, 19.499], [2.106, 1.145, 14.705], [2.705, 3.181, 12.784], [1.856, 5.659, 16.012], [1.481, 6.245, 19.297], [9.228, 0.28, 15.184], [1.442, 10.138, 13.988]]}, "notes_on_the_results": {"known_limit": "Where our DFT code holds a lanthanide's 4f shell in the core, it uses pslibrary's PAW files with an added f projector. That projector was set by agreement with VASP, so a repeat in VASP isn't wholly independent. "}, "run_times": ["melt and quench of 2 cells with the learned potential PET-MAD, 64 runs (164 atoms): 3,037 to 5,929 s each on 4 vCPUs (AMD EPYC, Intel Xeon).", "r²SCAN relaxation in our DFT code, 127 runs (164 atoms): 94 to 840 s each on 16 vCPUs (AMD EPYC, Intel Xeon).", "HSE06 single point in our DFT code, 4 runs (164 atoms): 530 to 1,198 s each on 16 vCPUs (AMD EPYC, Intel Xeon)."]}